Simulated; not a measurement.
{"formula": "BaNpO4(OH)·H2O", "space_group": "P-1", "property": "Bader charges", "method": {"name": "r²SCAN, with Bader's analysis of the density", "program": "our DFT code", "known_error": "In our tests on over 100 crystals, our DFT code's and VASP's mean charges of an element differed by 0.01 e in the median, and by about 0.3 e at most, in perchlorates, where our DFT code's match a calculation with all the electrons."}, "notes": ["Sites are numbered by element in the order of the structure's list, and are given only where an element's atoms differ by 0.05 e or more.", "A Bader charge is not an oxidation state: in a salt it's usually smaller, and in an alloy it also counts how the atoms share the space.", "Our own script averages the atoms' charges, and gives any maximum of the density on a bond between two like atoms of a non-metal or metalloid to those atoms.", "The values leave out spin–orbit coupling.", "The remaining notes are on the crystal's structure and ground state.", "Where empty 5f levels set the gap, that in r²SCAN can be far narrower than a hybrid functional's, and we haven't tested it against measurement.", "With spin–orbit coupling a gap in r²SCAN is usually too narrow, so it needn't be nearer the real one than the gap without."], "values": {"mean_charges_e": {"Ba": 1.69, "Np": 2.94, "O": -1.08, "H": 0.61}, "charges_of_unlike_sites_e": {"O1": -1.0, "O2": -1.0, "O3": -0.99, "O4": -1.25, "O5": -1.25, "O6": -0.99}, "mean_basin_volumes_Å3": {"Ba": 24.3, "Np": 13.8, "O": 16.4, "H": 2.1}}, "structure": {"cell": {"a": 6.79, "b": 7.009, "c": 7.406, "alpha": 89.58, "beta": 65.52, "gamma": 66.42}, "sites": [["Ba", "2i", 0.2089, 0.4601, 0.167], ["Np", "1a", 0, 0, 0], ["Np", "1h", 0.5, 0.5, 0.5], ["O", "2i", 0.0754, 0.2341, 0.9799], ["O", "2i", 0.2108, 0.4918, 0.54], ["O", "2i", 0.2475, 0.8418, 0.0712], ["O", "2i", 0.2938, 0.8658, 0.6585], ["O", "2i", 0.3207, 0.0808, 0.3245], ["O", "2i", 0.4648, 0.4384, 0.7554], ["H", "2i", 0.2667, 0.9543, 0.5612], ["H", "2i", 0.3443, 0.964, 0.2354], ["H", "2i", 0.4774, 0.061, 0.3121]], "relaxed_in": "r²SCAN", "starting_structure": "a calculated one from the Materials Project"}, "ground_state": {"method": "r²SCAN", "program": "our DFT code", "energy_above_hull_meV_per_atom": 30, "magnetic_order": "none"}, "run_times": {"this_property": ["Our DFT code, r²SCAN single point with Bader charges (22 atoms, 144 k-points): 24 s on 16 vCPUs (AMD EPYC)."]}}